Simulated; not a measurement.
{"material": "amorphous La₅₈Zr₄₂ oxide", "family": "amorphous high-κ oxides", "design": {"base": "Zr", "second": "La", "second_percent": 58, "third": null, "third_percent": 0, "fourth": null, "fourth_percent": 0, "nitrogen": 0}, "nominal_atomic_percent": {"La": 21.4, "O": 63.1, "Zr": 15.5}, "method": "One cell of this glass, which learned potentials quenched from the melt and DFT then relaxed. One cell's values scatter about the glass's. Springs kept the hot anions from pairing. So fast a quench leaves more disorder than a real glass has, and the composition may really crystallise or unmix. VASP then calculated the cells in r²SCAN+rVV10 at one k-point, without spin. A cell counts as relaxed if no force is over 0.15 eV/Å. A learned potential proposes how the ions follow a strain or a field, and directions in which it slides are pinned. That can leave one cell's modulus a fifth too high. The moduli are Voigt's averages, an upper bound. Neighbours are counted within 1.32 times the cation's usual distance to its three nearest anions, and their means are over the cations. The mean bond length averages each kind of bond's median. The formation energy is from the elements' crystals and molecules, whose runs had their own cutoff and k-meshes, with no correction. The electrons' responses are plain r²SCAN's. The spectrum is of independent electrons on a finer mesh, with the empty bands raised by HSE06's shift. Tauc's line is fitted where α is 30,000 to 200,000 per cm, and no gap is given where it ends well below the cells' lowest transitions. The index is at 633 nm, from ε∞ in a finite field, with that spectrum's dispersion.", "check_against_measurements": {"summary": "Against measurements on dense films and bulk glasses of oxides and oxynitrides, this method's mean error, and its root-mean-square error in a change, were: density 1% low and 5% (45 cases); Young's modulus 18% low and 21% (29 cases); index 1% high and 3% (34 cases); dielectric constant κ 3% low and 37% (76 cases); Tauc gap 13% low and 23% (31 cases, and 1 with no value). Over amorphous materials of all sorts, they were 1% high and 2% for 50 bond lengths, and 1% high and 13% for 53 coordination numbers. No formation energy or thermal conductivity was compared.", "properties": {"density": {"bar": "met", "least_change_taken_as_resolved": "12%"}, "Young's modulus": {"bar": "missed, with an error in a change of 21% (23% among films), against a bar of 11% and 64% for predicting no change", "least_change_taken_as_resolved": "26%"}, "refractive index": {"bar": "missed, with an error in a change of 4.1% among films, against a bar of 3.5% and 19% for predicting no change", "least_change_taken_as_resolved": "7%"}, "dielectric constant κ": {"bar": "missed, with an error in a change of 37% (45% among films), against a bar of 15% and 90% for predicting no change", "least_change_taken_as_resolved": "57%"}, "Tauc gap": {"bar": "missed, with an error in a change of 23%, against a bar of 9% and 39% for predicting no change", "least_change_taken_as_resolved": "26%"}, "mean bond length": {"bar": "missed, with an error in a change of 2.7% among films, against a bar of 2% and 22% for predicting no change", "least_change_taken_as_resolved": "4%"}, "mean coordination number": {"bar": "missed, with an error in a change of 13% (15% among films), against a bar of 10% and 69% for predicting no change", "least_change_taken_as_resolved": "17%"}}}, "known_limit": "In the comparison with measurements, five of nine films with much La or Zr had a calculated κ of 1.6 to 1.8 times the measured one, though two of LaLuO₃ had a third too little. So a rise in κ that comes from adding either may not be real.", "atoms_in_the_cell": {"La": 22, "O": 65, "Zr": 16}, "density_g_per_cm3": 5.994, "youngs_modulus_gpa": 108.202, "mean_coordination": 6.632, "mean_bond_length_angstrom": 2.334, "formation_energy_ev_per_atom": -3.732, "static_dielectric_constant": 26.592, "refractive_index": 2.114, "tauc_gap_ev": 5.185, "bulk_modulus_gpa": 97.435, "shear_modulus_gpa": 41.144, "electronic_dielectric_constant": 4.326, "hse06_gap_between_levels_at_gamma_ev": 5.037, "failures": [], "structure_from_the_learned_potential": {"cubic_cell_side_angstrom": 11.548, "positions_angstrom": {"La": [[8.467, 4.183, 9.989], [5.668, 0.839, 8.726], [3.469, 10.853, 5.858], [8.979, 6.864, 7.073], [5.589, 5.26, 8.409], [11.527, 9.191, 8.553], [9.526, 0.723, 8.965], [11.519, 3.021, 0.002], [9.899, 0.367, 2.859], [7.487, 1.194, 0.308], [8.087, 3.134, 6.384], [11.396, 5.302, 4.564], [3.57, 8.949, 9.255], [3.877, 8.233, 3.065], [6.105, 7.114, 0.606], [3.138, 3.31, 6.152], [4.747, 3.533, 11.373], [5.48, 2.028, 3.408], [9.241, 9.226, 11.526], [0.356, 9.012, 3.658], [1.802, 1.607, 3.004], [8.503, 7.442, 3.56]], "O": [[6.416, 3.075, 1.415], [10.933, 7.223, 2.771], [1.026, 3.793, 3.104], [1.964, 3.082, 8.207], [0.159, 4.61, 9.32], [4.444, 9.194, 0.044], [9.46, 5.221, 3.174], [6.698, 5.724, 2.734], [7.86, 5.041, 7.91], [8.755, 2.167, 2.193], [2.096, 6.281, 4.136], [10.992, 10.152, 1.538], [0.655, 11.371, 4.3], [6.687, 2.79, 9.585], [6.378, 8.506, 2.595], [9.479, 2.06, 10.87], [10.059, 4.483, 6.243], [0.791, 2.401, 5.724], [5.372, 11.491, 2.047], [3.65, 6.405, 1.468], [8.109, 10.845, 1.535], [3.419, 11.317, 9.8], [5.343, 9.747, 4.77], [2.462, 11.436, 1.295], [9.733, 1.026, 5.23], [9.533, 4.469, 0.611], [10.334, 7.441, 5.359], [11.175, 7.52, 11.335], [6.249, 7.528, 8.111], [7.176, 3.594, 4.15], [4.154, 4.288, 3.902], [5.649, 4.007, 6.279], [0.057, 1.226, 1.438], [7.14, 6.726, 5.474], [0.997, 5.561, 1.0], [7.107, 8.492, 10.67], [1.505, 7.543, 7.792], [1.568, 9.365, 10.679], [2.369, 8.897, 4.829], [2.647, 6.858, 10.158], [7.014, 0.432, 4.437], [8.672, 7.242, 1.144], [3.862, 8.549, 6.916], [3.217, 3.151, 1.617], [7.677, 9.245, 6.644], [5.532, 10.131, 8.084], [9.271, 8.509, 8.883], [10.774, 10.652, 10.288], [3.651, 4.431, 9.61], [0.056, 1.404, 8.003], [3.715, 1.245, 7.409], [9.562, 2.928, 8.23], [3.556, 5.699, 7.263], [1.195, 5.083, 6.687], [1.139, 1.212, 10.541], [8.684, 9.934, 4.037], [5.206, 1.147, 11.134], [1.556, 10.961, 7.385], [7.678, 0.812, 7.236], [4.611, 6.954, 5.001], [10.197, 10.697, 6.991], [3.579, 1.336, 4.561], [6.363, 5.299, 10.769], [7.635, 11.074, 9.879], [1.904, 8.57, 1.931]], "Zr": [[5.791, 8.305, 6.218], [2.615, 4.925, 2.503], [1.668, 7.473, 0.268], [6.769, 10.4, 3.093], [8.378, 11.043, 5.856], [4.136, 11.128, 0.306], [2.035, 1.051, 8.696], [8.079, 4.051, 2.318], [0.706, 11.031, 0.185], [10.456, 6.201, 1.17], [7.262, 9.263, 8.866], [5.832, 5.258, 4.568], [2.062, 5.385, 8.766], [11.542, 0.538, 6.077], [2.598, 7.085, 6.073], [11.443, 3.515, 7.535]]}}, "structure_relaxed_by_dft": {"cubic_cell_side_angstrom": 11.545, "positions_angstrom": {"La": [[8.448, 4.165, 9.98], [5.655, 0.842, 8.714], [3.475, 10.841, 5.881], [9.012, 6.877, 7.057], [5.595, 5.247, 8.408], [11.539, 9.186, 8.591], [9.522, 0.721, 8.96], [11.491, 3.012, 0.038], [9.893, 0.359, 2.873], [7.472, 1.155, 0.329], [8.071, 3.132, 6.394], [11.398, 5.279, 4.547], [3.581, 8.922, 9.242], [3.86, 8.22, 3.085], [6.108, 7.121, 0.603], [3.149, 3.299, 6.146], [4.773, 3.533, 11.365], [5.483, 2.031, 3.405], [9.244, 9.216, 11.517], [0.345, 8.999, 3.674], [1.823, 1.599, 3.0], [8.502, 7.433, 3.547]], "O": [[6.44, 3.08, 1.406], [10.908, 7.235, 2.759], [1.027, 3.782, 3.071], [1.957, 3.101, 8.212], [0.133, 4.619, 9.31], [4.445, 9.177, 0.033], [9.485, 5.218, 3.143], [6.703, 5.717, 2.746], [7.882, 5.081, 7.908], [8.775, 2.167, 2.187], [2.094, 6.276, 4.123], [10.991, 10.147, 1.544], [0.642, 11.371, 4.293], [6.636, 2.838, 9.502], [6.35, 8.498, 2.608], [9.448, 2.059, 10.863], [10.058, 4.461, 6.226], [0.818, 2.395, 5.716], [5.4, 11.498, 2.018], [3.641, 6.407, 1.458], [8.12, 10.826, 1.544], [3.427, 11.304, 9.796], [5.337, 9.738, 4.772], [2.48, 11.439, 1.299], [9.729, 1.039, 5.236], [9.519, 4.482, 0.589], [10.382, 7.432, 5.356], [11.174, 7.529, 11.313], [6.147, 7.555, 8.164], [7.189, 3.591, 4.153], [4.147, 4.29, 3.927], [5.652, 3.985, 6.274], [0.065, 1.215, 1.447], [7.139, 6.725, 5.483], [0.993, 5.564, 0.996], [7.124, 8.493, 10.671], [1.49, 7.534, 7.81], [1.57, 9.368, 10.683], [2.356, 8.894, 4.843], [2.66, 6.861, 10.153], [7.017, 0.425, 4.423], [8.663, 7.239, 1.138], [3.833, 8.548, 6.914], [3.258, 3.153, 1.635], [7.683, 9.218, 6.66], [5.536, 10.143, 8.009], [9.265, 8.532, 8.879], [10.784, 10.671, 10.3], [3.65, 4.437, 9.623], [0.051, 1.417, 7.999], [3.701, 1.257, 7.406], [9.552, 2.925, 8.227], [3.548, 5.69, 7.271], [1.185, 5.101, 6.676], [1.151, 1.231, 10.546], [8.676, 9.91, 4.049], [5.218, 1.154, 11.108], [1.55, 10.963, 7.402], [7.665, 0.801, 7.229], [4.6, 6.94, 5.027], [10.19, 10.698, 6.978], [3.59, 1.323, 4.56], [6.357, 5.304, 10.771], [7.622, 11.071, 9.876], [1.9, 8.585, 1.933]], "Zr": [[5.773, 8.309, 6.231], [2.618, 4.919, 2.493], [1.685, 7.48, 0.267], [6.765, 10.392, 3.087], [8.378, 11.023, 5.863], [4.138, 11.119, 0.282], [2.026, 1.06, 8.696], [8.09, 4.043, 2.318], [0.708, 11.031, 0.21], [10.462, 6.209, 1.151], [7.254, 9.257, 8.864], [5.834, 5.256, 4.577], [2.063, 5.38, 8.766], [11.539, 0.547, 6.071], [2.575, 7.069, 6.077], [11.434, 3.527, 7.535]]}}, "run_times": ["melt and quench on the learned potential PET-MAD-S 1.6 (with VASP's single points, to correct its pressure), 6 runs (100 to 103 atoms): 4,862 to 8,446 s each on 4 vCPUs (AMD EPYC, Intel Xeon).", "r²SCAN+rVV10 relaxation in VASP, 6 runs (100 to 103 atoms): 473 to 1,780 s each on 16 vCPUs (AMD EPYC, Intel Xeon).", "r²SCAN response to a field in VASP, 4 runs (103 atoms): 2,128 to 4,962 s each on 16 vCPUs (AMD EPYC, Intel Xeon).", "r²SCAN+rVV10 force constants in VASP, 4 runs (103 atoms): 1,076 to 1,583 s each on 16 vCPUs (AMD EPYC).", "r²SCAN+rVV10 elastic constants in VASP, 6 runs (100 to 103 atoms): 1,211 to 4,538 s each on 16 vCPUs (AMD EPYC, Intel Xeon).", "HSE06 levels in VASP, 4 runs (103 atoms): 620 to 663 s each on 16 vCPUs (AMD EPYC).", "r²SCAN optical spectrum in VASP, 4 runs (103 atoms): 944 to 2,332 s each on 16 vCPUs (AMD EPYC, Intel Xeon)."]}